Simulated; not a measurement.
{"formula": "FePt8Ga2", "space_group": "C2/m", "property": "Bader charges", "method": {"name": "r²SCAN, with Bader's analysis of the density", "program": "our DFT code", "known_error": "In our tests on over 100 crystals, our DFT code's and VASP's mean charges of an element differed by 0.01 e in the median, and by about 0.3 e at most, in perchlorates, where our DFT code's match a calculation with all the electrons."}, "notes": ["Sites are numbered by element in the order of the structure's list, and are given only where an element's atoms differ by 0.05 e or more.", "A Bader charge is not an oxidation state: in a salt it's usually smaller, and in an alloy it also counts how the atoms share the space.", "Our own script averages the atoms' charges, and gives any maximum of the density on a bond between two like atoms of a non-metal or metalloid to those atoms.", "Electrons between the atoms, as in an electride, count as an atom's unless the density has a maximum there.", "The values leave out spin–orbit coupling.", "The remaining notes are on the crystal's structure and ground state.", "r²SCAN puts the magnetic metals Cr, Fe and Co too low in energy beside many of their compounds, so one that has been made can seem unstable, most of all where that element is among its competing phases.", "r²SCAN can give a metal moments that are too large, or that the real one lacks, and can choose the wrong order."], "values": {"mean_charges_e": {"Fe": 1.0, "Pt": -0.37, "Ga": 0.96}, "charges_of_unlike_sites_e": {"Pt1": -0.36, "Pt2": -0.38, "Pt3": -0.43, "Pt4": -0.3}, "mean_basin_volumes_Å3": {"Fe": 9.9, "Pt": 16.8, "Ga": 10.1}}, "structure": {"cell": {"a": 14.001, "b": 4, "c": 6.181, "beta": 108.31}, "sites": [["Fe", "2a", 0, 0, 0], ["Pt", "4i", 0.0957, 0, 0.4573], ["Pt", "4i", 0.1757, 0, 0.9322], ["Pt", "4i", 0.3496, 0, 0.7825], ["Pt", "4i", 0.4577, 0, 0.2646], ["Ga", "4i", 0.2841, 0, 0.3443]], "relaxed_in": "r²SCAN", "starting_structure": "a calculated one from the Alexandria database"}, "ground_state": {"method": "r²SCAN", "program": "our DFT code", "energy_above_hull_meV_per_atom": 87, "magnetic_order": "ferromagnetic"}, "run_times": {"this_property": ["Our DFT code, r²SCAN single point with Bader charges (11 atoms, 640 k-points, spin-polarised): 99 s on 16 vCPUs (Intel Xeon)."]}}